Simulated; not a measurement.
{"formula": "Pa2Br5", "space_group": "P2_1/m", "property": "effective masses", "method": {"name": "r²SCAN+rVV10 without spin–orbit coupling or phonons, as the bare bands' conductivity masses, averaged over each edge's carriers at 300 K", "program": "The DFT code and BoltzTraP2 26.3.1"}, "notes": ["A carrier's mass is the harmonic mean over directions.", "The distance to the next band is the least at one k-point, among the states within 0.1 eV of the edge.", "The moments are held in their order, which a real crystal may have lost at 300 K. Another order, even of nearly the same energy, can halve or double a heavy mass.", "Values are capped at 50 mₑ. A heavier mass is only rough, and the interpolation's noise can make it far too light.", "In reality an actinide's 5f bands are much changed by spin–orbit coupling and by correlation, which are left out, so the figures for any edge that is made of them are only a rough guide.", "Coordinates of k are in the reciprocal axes of the conventional cell.", "The remaining notes are on the crystal's structure and ground state.", "Few compounds of Pa have been made, so a missing competing phase is likelier than usual.", "A partly filled 5f shell has several states in r²SCAN, and a calculation can end in one that is up to 0.1 eV per atom above the lowest, with another gap and another ranking of the magnetic orders.", "r²SCAN puts the filled 5f levels of protactinium too high and the empty ones too low, so the real gap may be much wider than r²SCAN's, as it was by 1.5 to 2 eV in our tests of three dioxides.", "r²SCAN+rVV10 can choose the wrong magnetic order, or give one to a crystal that really has none."], "caution": "Some of these results are doubtful; see the notes after them.", "structure": {"cell": {"a": 8.134, "b": 3.771, "c": 13.34, "beta": 92.28}, "sites": [["Pa", "2e", 0.0822, 0.25, 0.1642], ["Pa", "2e", 0.614, 0.25, 0.6591], ["Br", "2e", 0.1219, 0.25, 0.3854], ["Br", "2e", 0.1679, 0.25, 0.7729], ["Br", "2e", 0.4465, 0.25, 0.1773], ["Br", "2e", 0.6442, 0.25, 0.4273], ["Br", "2e", 0.8086, 0.25, 0.9949]], "relaxed_in": "r²SCAN+rVV10", "starting_structure": "a guess, made by putting other elements into another crystal's structure, and relaxing or resizing it with learned potentials"}, "values": {"electron_mass_mₑ": 17, "electron_masses_by_direction_mₑ": {"along b": 6.8, "at 3° from the normal to the bc plane": 41, "at 3° from c": "over 50"}, "electron_mass_within_layers_mₑ": 13, "electron_density_of_states_mass_mₑ": 14, "effective_density_of_conduction_states_at_300_K_per_cm3": 1.3e+21, "conduction_bottom_at": "near k = (0.5, 0.26, −0.5)", "distance_to_the_next_conduction_band_of_its_spin_eV": 0.0, "hole_mass_mₑ": 7.5, "hole_masses_by_direction_mₑ": {"along b": 3.2, "at 3° from the normal to the bc plane": 14, "at 3° from c": "over 50"}, "hole_mass_within_layers_mₑ": 5.8, "hole_density_of_states_mass_mₑ": 8.4, "effective_density_of_valence_states_at_300_K_per_cm3": 6.1e+20, "valence_top_at": "near k = (0.02, 0.31, 0.43)", "distance_to_the_next_valence_band_of_its_spin_eV": 0.04}, "ground_state": {"method": "r²SCAN+rVV10", "program": "dft", "energy_above_hull_meV_per_atom": 65, "magnetic_order": "antiferromagnetic"}, "notes_on_the_results": {"notes": ["Electrons, whose edge lies at a point near k = (0.5, 0.26, −0.5): 6.84 mₑ along b, 41.2 at 3° from the normal to the bc plane and 230 at 3° from c, with a harmonic mean of 17.2. Within the layers the mass runs from 6.84 mₑ along b to 91 along [101], with a harmonic mean of 12.7, or 12.0 with the heavier counted as 50. Their density-of-states mass, with all bands and valleys, is 13.9 mₑ. At the edge's own wavevector, the next band of its spin lies 0.22 eV higher. Among the states within 0.1 eV of the edge, that vertical distance falls to zero.", "Holes, whose edge lies at a point near k = (0.02, 0.31, 0.43): 3.16 mₑ along b, 14.4 at 3° from the normal to the bc plane and 81 at 3° from c, with a harmonic mean of 7.54. Within the layers the mass runs from 3.16 mₑ along b to 32.4 along [101], with a harmonic mean of 5.76. Their density-of-states mass, with all bands and valleys, is 8.41 mₑ. At the edge's own wavevector, the next band of its spin lies 0.27 eV lower. Among the states within 0.1 eV of the edge, that vertical distance falls to about 0.04 eV.", "HSE06 puts the conduction bottom at zone-boundary point k = (0.5, 0, 0), so the electrons' masses may differ from these.", "HSE06 puts the valence top near k = (0.03, 0.29, −0.47), so the holes' masses may differ from these.", "The gap of these bands, 0.40 eV, is well under HSE06's, 1.06, so their edges may be other states than the real ones, or have other shapes.", "The interpolation failed our checks on a uniform k-mesh of 140 points, so these masses are from one of 364, with any finer points near the band edges.", "The remaining notes are on the crystal's structure and ground state.", "The ground state's moments on protactinium are the spins alone, without the orbital moments that spin–orbit coupling brings. The real moments on protactinium, and their order, may be quite different, or they may vanish."], "on_the_method": {"known_error": "We have no test on magnets or on bands as narrow as its electrons' and holes', whose masses depend strongly on the functional, and whose real carriers often hop as small polarons."}}, "run_times": {"this_property": ["r²SCAN+rVV10 single point with band energies, 12 runs (14 atoms, 100 k-points, spin-polarised): from 14 s (bands at 1 k-point) to 2.0 min (bands at 714 k-points) on 16 vCPUs (AMD EPYC), summing to 10 min.", "BoltzTraP2, band interpolation and Boltzmann transport (14 atoms, 22 bands, 244 irreducible k-points): 5 s on 4 vCPUs (AMD EPYC).", "BoltzTraP2, band interpolation and Boltzmann transport (14 atoms, 22 bands, 1,584 irreducible k-points): 82 s on 32 vCPUs (AMD EPYC).", "Together these used 3.4 vCPU-hours."]}}